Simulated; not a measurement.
{"formula": "BaSnO3", "space_group": "Pm-3m", "property": "relaxed structure and ground state", "method": {"name": "r²SCANh", "program": "dft", "in_general": "The crystal is relaxed with density functional theory in a plane-wave PAW code, using r²SCANh, a hybrid of r²SCAN with a tenth of exact exchange, with spin. DFT starts from a learned potential's guess (PET-MAD or PET-OMat) where that lies near the starting structure, and from the starting structure too where the guess goes far. A few collinear magnetic orders are tried wherever a moment survives, and the relaxation keeps the starting symmetry unless such an order lowers it. All this is at 0 K, for perfectly ordered crystals, without zero-point energy, spin–orbit coupling, a Hubbard U or long-range dispersion forces. Here r²SCAN relaxes each crystal first and searches its magnetic orders. r²SCANh then relaxes it again on a coarser k-mesh, and its energy is corrected to the usual mesh by the change that r²SCAN shows between the two. That leaves an error of about 2 meV per atom in an insulator, and up to 20 in a metal. Where both functionals give a crystal no moments and a gap of over 0.15 eV, and r²SCAN shows that the coarser mesh displaces its structure, that is corrected in the same way."}, "structure": {"cell": {"a": 4.118}, "sites": [["Ba", "1a", 0, 0, 0], ["Sn", "1b", 0.5, 0.5, 0.5], ["O", "3c", 0, 0.5, 0.5]], "relaxed_in": "r²SCANh", "starting_structure": "a measured one from the Crystallography Open Database", "before_relaxation": {"space_group": "Pm-3m", "cell": {"a": 4.108}, "sites": [["Ba", "1a", 0, 0, 0], ["Sn", "1b", 0.5, 0.5, 0.5], ["O", "3c", 0, 0.5, 0.5]]}}, "values": {"volume_Å3_per_atom": 13.97, "density_g_per_cm3": 7.23, "formation_energy_eV_per_atom": -2.465, "band_gap_eV": 2.54, "least_direct_gap_eV": 3.0, "magnetic_order": "none"}, "measured": ["Measured at an unlisted temperature: a = 4.108 Å (Megaw, Proceedings of the Physical Society, London 58, 133, 1946; COD 1538370). Cells that old were often given in kX units, and so may be 0.2% too short. The relaxed volume is 0.7% larger."], "notes_on_the_results": {"notes": ["Relaxed BaSnO₃: space group Pm-3m, 5 atoms in the primitive cell, 13.97 Å³ per atom, 7.23 g/cm³", "Neighbours: Ba has 12 O at 2.91 Å [BaO₁₂ cuboctahedron]. Sn has 6 O at 2.06 Å [SnO₆ octahedron]. O has 2 Sn at 2.06 Å (180° apart) and 4 Ba at 2.91 Å. The shortest Ba–Sn distance is 3.57 Å.", "Formation energy: −2.465 eV per atom, from bcc Ba (space group Im-3m), grey Sn (space group Fd-3m) and O₂ molecules.", "Magnetism: no moments.", "r²SCAN had relaxed the crystal to 14.10 Å³ per atom.", "Band gap (r²SCANh): 2.54 eV, indirect, from R to Γ. The least direct gap is 3.00 eV, at Γ. On this structure r²SCAN's gap is 1.69 eV, and its least direct gap is 2.16 eV."]}, "run_times": {"this_calculation": ["r²SCAN single point, 4 runs (5 atoms): from 2 s (5×5×5 k-mesh) to 17 s (128 k-points, spin-polarised) on 4 vCPUs (Intel Xeon), summing to 29 s.", "r²SCAN relaxation (5 atoms, 128 k-points, 3 steps): 4 s on 4 vCPUs (Intel Xeon).", "r²SCANh relaxation (5 atoms, 5×5×5 k-mesh, 4 steps): 53 s on 16 vCPUs (Intel Xeon).", "r²SCAN single point with band energies, 2 runs (5 atoms, 128 k-points): 6 s (bands at 4 k-points) and 10 s (bands at 49 k-points) on 4 vCPUs (Intel Xeon).", "r²SCANh single point (5 atoms, 128 k-points): 6 s on 16 vCPUs (Intel Xeon).", "Together these used 19 vCPU-minutes."]}}